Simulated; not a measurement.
{"formula": "Y4OsBr4", "space_group": "C2/c", "property": "Mössbauer parameters", "of": {"nucleus": "189Os"}, "method": {"name": "r²SCAN+rVV10", "program": "dft", "known_error": "These runs use's own PAW data, which differ from the ground state's."}, "notes": ["The parameters are for atoms at rest. Velocities are for the γ ray of 36.2 keV. The coupling is eQVzz, for the ground level's tabulated quadrupole moment Q of +860 mb (Stone, IAEA, INDC(NDS)-0833, 2021).", "The isomer shift is against a source of ¹⁸⁹Ir, from the density at the nucleus by a straight line that is fitted to the measured shifts of 5 sites. So few sites, none of them in an alloy, make the known error itself unsure, and three of them are complex ions, which we calculated in salts of our own choice. We haven't compared this nucleus's calculated couplings with measured ones.", "Spin–orbit coupling is left out, which can move the gradients at and beside Os. In our tests it moved some heavy elements' by next to nothing, and Bi's in Bi₂Se₃ by over half.", "The remaining notes are on the crystal's structure and ground state.", "With spin–orbit coupling a gap in r²SCAN+rVV10 is usually too narrow, so it needn't be nearer the real one than the gap without."], "caution": "The crystal's structure or ground state is in some doubt; see the notes after the results.", "structure": {"cell": {"a": 12.519, "b": 12.398, "c": 6.568, "beta": 90.88}, "sites": [["Y", "8f", 0.0764, 0.1763, 0.4899], ["Y", "8f", 0.1751, 0.0763, 0.0101], ["Os", "4e", 0, 0.9945, 0.25], ["Br", "8f", 0.1184, 0.3045, 0.0947], ["Br", "8f", 0.1933, 0.388, 0.5964]], "relaxed_in": "r²SCAN+rVV10", "starting_structure": "a calculated one from the Materials Project"}, "values": {"sites": {"Os": {"isomer_shift_mm_per_s": -1.54, "quadrupole_coupling_mm_per_s": 12.53, "Vzz_1e21_V_per_m2": 17.6, "asymmetry": 0.01, "Vzz_axis": "along c"}}}, "ground_state": {"method": "r²SCAN+rVV10", "program": "dft", "energy_above_hull_meV_per_atom": 0, "magnetic_order": "none"}, "notes_on_the_results": {"notes": ["By Löwdin's projections in the DFT code, Os's d orbitals hold 6.98 electrons, and dxy + dx²−y² − (dxz + dyz)/2 − dz² is +0.03, with z along the axis of Vzz. These counts move charge from anions to cations, so they compare only between sites with like neighbours, and to about 0.03 electron. A positive imbalance makes Vzz more positive, but uneven p orbitals, which aren't counted, often outweigh it.", "The remaining notes are on the crystal's structure and ground state.", "At its size, the gap in r²SCAN+rVV10 is typically 20 to 40% too narrow, by our tests, and can be under half the real one."]}, "run_times": {"this_property": ["r²SCAN+rVV10 single point with electric field gradients (18 atoms, 72 k-points): 31 s on 4 vCPUs (Intel Xeon).", "r²SCAN+rVV10 single point (18 atoms, 72 k-points): 22 s on 16 vCPUs (AMD EPYC).", "Together these used 7.9 vCPU-minutes."]}}